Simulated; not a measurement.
{"formula": "Ba8Al10O5(BO3)12", "space_group": "P-1", "property": "dielectric response", "method": {"name": "r²SCAN perturbation theory, at 0 K", "program": "dft", "known_error": "In our tests against measurements, in r²SCAN, electronic permittivities of main-group and closed-shell compounds were typically 4% too high (65 crystals), and static ones under 20 were 4% off (85, mostly measured at room temperature)."}, "notes": ["The indices and the reflectance, at normal incidence, hold well below the gap and above the vibrations, and the polarisability is by Clausius and Mossotti's relation. A single permittivity is a mean over directions, and the single index and the reflectance follow from the mean electronic permittivity. The principal indices are listed lowest first, and the birefringence is their spread.", "Tensors have x along a and y in the plane of a and b, and a Born tensor is that of the atom at its site's listed position, with a row for each direction of the field. An element's sites are numbered in the structure's order.", "The listed frequencies are harmonic, at Γ and transverse, with each degenerate set given once. Stability away from Γ wasn't calculated.", "The remaining notes are on the crystal's structure and ground state.", "The gap in r²SCAN is typically 20 to 30% too narrow, by our tests."], "structure": {"cell": {"a": 9.255, "b": 9.823, "c": 11.109, "alpha": 76.17, "beta": 73.37, "gamma": 78.04}, "sites": [["Ba", "2i", 0.2764, 0.448, 0.8558], ["Ba", "2i", 0.2891, 0.5565, 0.443], ["Ba", "2i", 0.2897, 0.072, 0.4465], ["Ba", "2i", 0.3041, 0.9251, 0.8476], ["Al", "2i", 0.0481, 0.1605, 0.0073], ["Al", "2i", 0.0797, 0.292, 0.7068], ["Al", "2i", 0.0839, 0.7888, 0.7035], ["Al", "2i", 0.3696, 0.863, 0.2045], ["Al", "2i", 0.3973, 0.3659, 0.1866], ["B", "2i", 0.0605, 0.9243, 0.3369], ["B", "2i", 0.0685, 0.426, 0.3344], ["B", "2i", 0.3195, 0.151, 0.0915], ["B", "2i", 0.3823, 0.6585, 0.0601], ["B", "2i", 0.401, 0.2154, 0.6562], ["B", "2i", 0.4035, 0.7153, 0.645], ["O", "1a", 0, 0, 0], ["O", "2i", 0.0344, 0.562, 0.3595], ["O", "2i", 0.0372, 0.0622, 0.3529], ["O", "2i", 0.053, 0.6355, 0.6663], ["O", "2i", 0.0594, 0.1353, 0.6659], ["O", "2i", 0.0593, 0.2857, 0.8665], ["O", "2i", 0.0746, 0.7686, 0.8643], ["O", "2i", 0.2041, 0.8472, 0.3304], ["O", "2i", 0.214, 0.3568, 0.3209], ["O", "2i", 0.2408, 0.1173, 0.0185], ["O", "2i", 0.2741, 0.3138, 0.6346], ["O", "2i", 0.2756, 0.8153, 0.6274], ["O", "2i", 0.3243, 0.2898, 0.0887], ["O", "2i", 0.3624, 0.7981, 0.0747], ["O", "2i", 0.3814, 0.554, 0.1672], ["O", "2i", 0.3953, 0.0429, 0.1674], ["O", "2i", 0.4039, 0.6351, 0.939], ["O", "2i", 0.4217, 0.5838, 0.6215], ["O", "2i", 0.4371, 0.0916, 0.6162], ["O", "2i", 0.4831, 0.2482, 0.7308], ["O", "2i", 0.4957, 0.2475, 0.3013]], "relaxed_in": "r²SCAN", "starting_structure": "a calculated one from the Materials Project"}, "values": {"static_permittivity": 8.09, "electronic_permittivity": 2.77, "ionic_permittivity": 5.32, "refractive_index": 1.66, "principal_refractive_indices": [1.633, 1.668, 1.689], "birefringence": 0.056, "reflectance_below_the_gap": 0.062, "electronic_polarisability_Å3_per_formula_unit": 82.2, "static_permittivity_tensor": [[7.8, 0.13, -0.03], [0.13, 8.64, -0.06], [-0.03, -0.06, 7.83]], "electronic_permittivity_tensor": [[2.78, 0.02, 0.05], [0.02, 2.84, 0.02], [0.05, 0.02, 2.69]], "born_charges_e": [{"site": "Ba1", "mean": 2.64, "tensor": [[2.54, 0.26, 0.12], [0.3, 2.77, -0.12], [0.14, -0.06, 2.61]]}, {"site": "Ba2", "mean": 2.67, "tensor": [[2.72, -0.03, 0.15], [0, 2.5, 0.03], [0.15, 0.08, 2.8]]}, {"site": "Ba3", "mean": 2.67, "tensor": [[2.71, 0, 0.04], [0.03, 2.55, -0.07], [0.03, -0.02, 2.77]]}, {"site": "Ba4", "mean": 2.63, "tensor": [[2.59, -0.03, -0.04], [-0.07, 2.57, 0.07], [-0.04, 0.08, 2.72]]}, {"site": "Al1", "mean": 2.56, "tensor": [[2.62, 0.07, -0.23], [0.1, 2.41, 0.07], [-0.09, -0.01, 2.66]]}, {"site": "Al2", "mean": 2.65, "tensor": [[2.74, 0.11, 0.16], [-0.18, 2.75, -0.09], [0.09, 0.01, 2.48]]}, {"site": "Al3", "mean": 2.65, "tensor": [[2.77, 0.1, 0.05], [-0.15, 2.75, 0.17], [0.09, 0.11, 2.43]]}, {"site": "Al4", "mean": 2.75, "tensor": [[2.67, -0.11, 0.03], [0.03, 2.85, 0.21], [0.09, -0.04, 2.72]]}, {"site": "Al5", "mean": 2.93, "tensor": [[2.91, -0.02, -0.25], [0, 2.82, 0.26], [-0.32, -0.03, 3.06]]}, {"site": "B1", "mean": 2.13, "tensor": [[3.01, -0.04, -0.07], [0.04, 2.69, 0.23], [-0.1, 0.21, 0.7]]}, {"site": "B2", "mean": 2.13, "tensor": [[3.06, -0.08, -0.15], [0.02, 2.7, 0.35], [-0.13, 0.33, 0.64]]}, {"site": "B3", "mean": 2.13, "tensor": [[2.1, 0.38, 1.0], [0.3, 2.68, -0.3], [0.98, -0.36, 1.6]]}, {"site": "B4", "mean": 2.1, "tensor": [[0.73, 0.11, 0.36], [0.15, 2.71, -0.19], [0.3, -0.06, 2.84]]}, {"site": "B5", "mean": 2.01, "tensor": [[2.2, -0.25, 0.8], [-0.27, 2.66, 0.56], [0.77, 0.58, 1.18]]}, {"site": "B6", "mean": 2.03, "tensor": [[2.4, -0.11, 0.64], [-0.06, 2.79, 0.36], [0.66, 0.39, 0.91]]}, {"site": "O1", "mean": -1.89, "tensor": [[-1.9, -0.42, 0.34], [-0.29, -2.26, -0.26], [0.29, -0.23, -1.5]]}, {"site": "O2", "mean": -1.76, "tensor": [[-1.7, 0.22, -0.2], [0.25, -2.49, -0.04], [-0.18, -0.03, -1.08]]}, {"site": "O3", "mean": -1.74, "tensor": [[-1.64, 0.14, -0.17], [0.17, -2.47, -0.02], [-0.18, 0.01, -1.1]]}, {"site": "O4", "mean": -1.78, "tensor": [[-2.36, -0.65, -0.01], [-0.58, -1.89, -0.24], [-0.04, -0.24, -1.08]]}, {"site": "O5", "mean": -1.76, "tensor": [[-2.28, -0.64, 0.03], [-0.55, -1.83, -0.22], [0.01, -0.22, -1.15]]}, {"site": "O6", "mean": -1.81, "tensor": [[-1.63, -0.22, -0.07], [-0.16, -1.58, 0.24], [-0.08, 0.26, -2.21]]}, {"site": "O7", "mean": -1.81, "tensor": [[-1.72, 0, 0.17], [0.03, -1.62, -0.4], [0.09, -0.34, -2.09]]}, {"site": "O8", "mean": -1.78, "tensor": [[-2.31, 0.53, 0.27], [0.49, -1.74, -0.03], [0.3, -0.03, -1.28]]}, {"site": "O9", "mean": -1.83, "tensor": [[-2.4, 0.5, 0.25], [0.46, -1.77, -0.11], [0.33, -0.11, -1.33]]}, {"site": "O10", "mean": -1.78, "tensor": [[-2.31, -0.21, -0.66], [-0.27, -1.46, -0.25], [-0.62, -0.18, -1.56]]}, {"site": "O11", "mean": -1.79, "tensor": [[-2.13, 0.49, -0.08], [0.55, -1.85, 0.13], [-0.02, 0.1, -1.41]]}, {"site": "O12", "mean": -1.79, "tensor": [[-2.14, 0.47, -0.03], [0.54, -1.87, 0.1], [0, 0.07, -1.35]]}, {"site": "O13", "mean": -1.75, "tensor": [[-1.46, -0.5, -0.24], [-0.5, -2.27, -0.05], [-0.27, 0.02, -1.52]]}, {"site": "O14", "mean": -1.75, "tensor": [[-1.09, -0.14, -0.3], [-0.17, -2.39, -0.33], [-0.31, -0.26, -1.77]]}, {"site": "O15", "mean": -1.77, "tensor": [[-1.11, -0.02, -0.06], [-0.02, -2.07, 0.59], [-0.03, 0.56, -2.14]]}, {"site": "O16", "mean": -1.76, "tensor": [[-1.68, 0.16, -0.33], [0.16, -2.03, 0.49], [-0.38, 0.57, -1.58]]}, {"site": "O17", "mean": -1.81, "tensor": [[-1.31, -0.1, -0.19], [-0.11, -1.75, -0.32], [-0.12, -0.29, -2.36]]}, {"site": "O18", "mean": -1.85, "tensor": [[-1.6, -0.06, -0.11], [-0.1, -2.36, -0.19], [-0.11, -0.27, -1.59]]}, {"site": "O19", "mean": -1.83, "tensor": [[-1.55, 0.03, -0.15], [0.04, -2.32, -0.34], [-0.13, -0.36, -1.63]]}, {"site": "O20", "mean": -1.77, "tensor": [[-2.13, -0.03, -0.57], [-0.09, -1.64, -0.28], [-0.6, -0.22, -1.53]]}, {"site": "O21", "mean": -1.84, "tensor": [[-2.25, -0.15, -0.35], [-0.24, -1.66, -0.14], [-0.4, -0.14, -1.62]]}], "infrared_active_frequencies_cm-1": [59, 65, 72, 80, 83, 85, 88, 90, 97, 108, 112, 113, 118, 124, 127, 130, 136, 139, 143, 151, 155, 162, 166, 179, 188, 191, 198, 208, 213, 215, 224, 227, 237, 246, 250, 261, 269, 271, 288, 292, 303, 320, 321, 328, 343, 356, 365, 367, 372, 383, 406, 408, 416, 449, 455, 469, 486, 491, 498, 505, 520, 541, 561, 570, 585, 629, 637, 653, 669, 673, 683, 701, 706, 721, 727, 731, 740, 746, 754, 759, 767, 773, 791, 796, 892, 913, 934, 964, 978, 1005, 1024, 1028, 1045, 1189, 1199, 1237, 1245, 1271, 1316, 1326, 1326, 1340, 1347, 1368, 1391], "permittivity_that_each_adds": [0.33, 0.16, 0.18, 0.24, 0.01, 0.23, 0.01, 0.02, 0.02, 0.04, 0.16, 0.07, 0.06, 0.2, 0.42, 0.23, 0.22, 0.27, 0.03, 0.04, 0.12, 0.15, 0.06, 0.02, 0.03, 0.01, 0.02, 0.14, 0.03, 0.15, 0.02, 0.0, 0.01, 0.04, 0.01, 0.01, 0.01, 0.02, 0.05, 0.01, 0.04, 0.03, 0.01, 0.03, 0.03, 0.02, 0.04, 0.12, 0.0, 0.06, 0.01, 0.04, 0.0, 0.04, 0.02, 0.0, 0.03, 0.01, 0.04, 0.07, 0.09, 0.02, 0.06, 0.02, 0.01, 0.01, 0.01, 0.0, 0.01, 0.01, 0.02, 0.01, 0.03, 0.01, 0.02, 0.0, 0.01, 0.02, 0.03, 0.0, 0.0, 0.01, 0.02, 0.02, 0.03, 0.02, 0.01, 0.0, 0.0, 0.0, 0.0, 0.0, 0.0, 0.06, 0.04, 0.1, 0.01, 0.01, 0.01, 0.02, 0.03, 0.02, 0.01, 0.01, 0.02], "other_optical_frequencies_cm-1": [59, 66, 68, 76, 78, 83, 85, 88, 94, 96, 105, 107, 114, 116, 119, 123, 127, 134, 144, 145, 152, 158, 163, 176, 181, 188, 189, 200, 206, 210, 219, 225, 227, 232, 237, 248, 255, 268, 271, 284, 286, 308, 310, 320, 331, 336, 346, 353, 365, 373, 395, 406, 411, 415, 458, 473, 479, 489, 495, 507, 513, 544, 553, 565, 572, 611, 635, 638, 656, 664, 669, 682, 694, 709, 728, 729, 731, 742, 749, 755, 764, 772, 776, 795, 799, 903, 941, 963, 979, 1011, 1020, 1032, 1048, 1190, 1196, 1245, 1255, 1278, 1293, 1316, 1330, 1340, 1344, 1369, 1406], "highest_polar_longitudinal_frequency_cm-1": 1421}, "ground_state": {"method": "r²SCAN", "program": "dft", "energy_above_hull_meV_per_atom": 0, "magnetic_order": "none"}, "notes_on_the_results": {"notes": ["Of the 5.32 that the ions add to the mean permittivity, 0.42 comes from the vibration at 127 cm⁻¹ (kinetic energy 58% Ba and 33% O). The lowest vibration that adds 0.1 or more is at 59 cm⁻¹ (74% Ba and 19% O), and adds 0.33. The polar vibrations' mean frequency, weighted by what each adds and taken over inverse squares, is 118 cm⁻¹.", "The lowest optical vibration's kinetic energy is 74% Ba and 19% O, and the highest one's 71% B and 29% O.", "The structure's symmetry forbids piezoelectricity."]}, "run_times": {"this_property": ["r²SCAN DFPT Γ-point phonons, permittivity and Born charges with their ground state (71 atoms, 12 k-points, further k-points of its own for the field's response): 5.9 min on 16 vCPUs (AMD EPYC)."]}}